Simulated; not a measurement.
{"formula": "BaZnSn2F8", "space_group": "P-1", "property": "orbital make-up of the electronic states", "method": {"name": "r²SCAN+rVV10, with Löwdin's projections of the states", "program": "our DFT code", "known_error": "In our tests on 61 crystals, our DFT code and VASP agreed within 0.05 eV on a centre and 1 point on a share nine times in ten, but another choice of orbitals often changes a share by 10 to 60% of itself, and typically moves a centre by 0.1 eV, or by 0.3 for an early metal's d and 0.7 for a metal's p."}, "notes": ["Our DFT code projects the states on free atoms' orbitals, made orthogonal by Löwdin's method, and our own script averages over energy, so counts and shares are approximate.", "A shell's centre is the mean energy of the middle 80% of its filled states, over all its element's atoms, and its marks are the means around their 10% and 90% points. Its count includes its share of the bonds, so a formally empty shell has one too.", "What a shell has below the lowest energy that is counted, as in the 2s bands of N, O and F, is left out, so its count can be short.", "In our tests against measurement (in arXiv:1505.05245 and arXiv:2007.11150), r²SCAN put the d states of Zn and Cd 1.6 to 3.2 eV too high.", "Energies are from the valence-band top, and states are counted down to −12 eV, or −17 for Ba 5p, Zn 3d and Sn 5s. A shell may have gaps between its marks, so its centre is a mean and needn't be a level. Weight in a distant band can pull a mark far out, and the centre too.", "The shares of the highest filled and the lowest empty state are means over any states that are degenerate with them. Those within 0.3 eV can differ, since a flatter band nearby can outweigh that state.", "The rest of the states lies in shells that aren't named, such as most elements' outer s, or in no orbital, as between the atoms. Most metals' empty p shells aren't projected on, so their neighbours' counts and shares take in part of that weight.", "The empty d shell of Ba is projected on for the shares, and not for the counts.", "The d shell of Ba is wide enough to take in part of the neighbours' states, so its weight in the filled states can be too high.", "These states are calculated without spin–orbit coupling, which would split Ba 5p and Sn 5p.", "The remaining notes are on the crystal's structure and ground state.", "The gap of a halide in r²SCAN+rVV10 is typically 25 to 35% too narrow, by our tests."], "caution": "The crystal's structure or ground state is in some doubt; see the notes after the results.", "values": {"filled_shells": {"Ba 5p": {"electrons_per_atom": 5.9, "centre_eV": -11.15, "lower_mark_eV": -11.3, "upper_mark_eV": -10.0}, "Zn 3d": {"electrons_per_atom": 9.9, "centre_eV": -4.83, "lower_mark_eV": -6.0, "upper_mark_eV": -2.6}, "Sn 5s": {"electrons_per_atom": 1.7, "centre_eV": -3.44, "lower_mark_eV": -7.4, "upper_mark_eV": -0.2}, "Sn 5p": {"electrons_per_atom": 0.9, "centre_eV": -4.02, "lower_mark_eV": -6.0, "upper_mark_eV": -0.8}, "F 2p": {"electrons_per_atom": 5.7, "centre_eV": -4.09, "lower_mark_eV": -6.1, "upper_mark_eV": -2.5}}, "shares_within_0.3_eV_of_the_valence_band_top_percent": {"Sn 5s": 55, "F 2p": 34, "Sn 5p": 8, "Ba 5d": 1, "the rest": 1}, "shares_within_0.3_eV_of_the_conduction_band_bottom_percent": {"Sn 5p": 63, "F 2p": 10, "Ba 5d": 7, "Sn 5s": 1, "the rest": 18}, "shares_of_the_highest_filled_state_percent": {"Sn 5s": 56, "F 2p": 33, "Sn 5p": 9, "the rest": 1}, "shares_of_the_lowest_empty_state_percent": {"Sn 5p": 54, "F 2p": 7, "Ba 5d": 2, "the rest": 37}}, "structure": {"cell": {"a": 4.446, "b": 6.038, "c": 7.099, "alpha": 93.69, "beta": 75.26, "gamma": 91.35}, "sites": [["Ba", "1a", 0, 0, 0], ["Zn", "1b", 0, 0, 0.5], ["Sn", "2i", 0.3939, 0.5768, 0.2871], ["F", "2i", 0.0586, 0.766, 0.6608], ["F", "2i", 0.0573, 0.2865, 0.7211], ["F", "2i", 0.4212, 0.9409, 0.3227], ["F", "2i", 0.4898, 0.2873, 1.0001]], "relaxed_in": "r²SCAN+rVV10", "starting_structure": "a calculated one from the Alexandria database"}, "ground_state": {"method": "r²SCAN+rVV10", "program": "our DFT code", "energy_above_hull_meV_per_atom": 74, "magnetic_order": "none"}, "notes_on_the_results": {"notes": ["The highest energy at which Ba 5p holds most of the states is −11.05 eV, and the next band begins 3.15 eV above that.", "The remaining notes are on the crystal's structure and ground state.", "The crystal's relaxation moved far from the starting structure."]}, "run_times": {"this_property": ["Our DFT code, r²SCAN+rVV10 single point with density of states, 2 runs (12 atoms, 96 k-points, 936-point k-mesh for the density of states): 33 s each on 16 vCPUs (AMD EPYC).", "Of these, the runs added for the analysis of the shells (methods run: r²SCAN+rVV10) used 8.8 vCPU-minutes.", "Of these, the runs added for the analysis of the band edges (methods run: r²SCAN+rVV10) used 8.8 vCPU-minutes.", "A calculation may also rest on runs that weren't added for it."]}}